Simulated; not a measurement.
{"formula": "Bi6ZrO8(PO4)2", "space_group": "C2", "property": "electronic permittivity and Born charges", "method": {"name": "HSE06 perturbation theory, with the ions held, on the structure from r²SCAN", "program": "dft", "known_error": "In our tests of HSE06 on 19 crystals without moments, the electronic permittivity was typically 2% from the measured one, and at worst 35% too low."}, "notes": ["The indices and the reflectance, at normal incidence, hold well below the gap and above the vibrations, and the polarisability is by Clausius and Mossotti's relation. A single permittivity is a mean over directions, and the single index and the reflectance follow from the mean electronic permittivity. The principal indices are listed lowest first, and the birefringence is their spread.", "Tensors have x along a and y in the plane of a and b, and a Born tensor is that of the atom at its site's listed position, with a row for each direction of the field. An element's sites are numbered in the structure's order.", "The structure's stability wasn't tested in HSE06.", "The values leave out spin–orbit coupling.", "The remaining notes are on the crystal's structure and ground state.", "With spin–orbit coupling a gap in r²SCAN is usually too narrow, so it needn't be nearer the real one than the gap without."], "caution": "Some of these results are doubtful; see the notes after them.", "values": {"electronic_permittivity": 4.45, "refractive_index": 2.11, "principal_refractive_indices": [2.042, 2.127, 2.161], "birefringence": 0.119, "reflectance_below_the_gap": 0.127, "electronic_polarisability_Å3_per_formula_unit": 45.6, "electronic_permittivity_tensor": [[4.18, 0, 0.06], [0, 4.52, 0], [0.06, 0, 4.66]], "born_charges_e": [{"site": "Bi1", "mean": 4.17, "tensor": [[3.26, -0.05, 0.07], [0, 4.48, 0.04], [-0.25, 0.07, 4.76]]}, {"site": "Bi2", "mean": 4.53, "tensor": [[3.43, -0.33, 0.4], [-0.36, 4.52, -0.22], [0.23, -0.05, 5.64]]}, {"site": "Bi3", "mean": 4.22, "tensor": [[3.67, -0.62, -0.3], [-0.33, 4.41, -0.01], [-0.02, 0.15, 4.57]]}, {"site": "Zr", "mean": 5.71, "tensor": [[6.95, 0, 0.25], [0, 5.45, 0], [0.73, 0, 4.72]]}, {"site": "P", "mean": 4.18, "tensor": [[4.85, -0.14, -0.05], [0.13, 3.99, 0], [-0.02, -0.06, 3.68]]}, {"site": "O1", "mean": -2.69, "tensor": [[-1.83, 0, -0.23], [0, -2.86, 0], [0.02, 0, -3.39]]}, {"site": "O2", "mean": -2.77, "tensor": [[-1.88, 0, 0.11], [0, -3.05, 0], [0.33, 0, -3.39]]}, {"site": "O3", "mean": -2.35, "tensor": [[-2.13, 0.18, -0.18], [0.22, -2.62, 1.07], [-0.24, 0.84, -2.3]]}, {"site": "O4", "mean": -2.43, "tensor": [[-1.78, -0.05, 0.18], [-0.03, -3.17, -1.44], [0.14, -1.14, -2.34]]}, {"site": "O5", "mean": -2.08, "tensor": [[-2.31, -0.11, 0.93], [-0.14, -1.59, 0.02], [0.99, 0.04, -2.33]]}, {"site": "O6", "mean": -2.64, "tensor": [[-1.93, 0.05, 0.5], [0.51, -2.83, 0.1], [0.45, 0.55, -3.17]]}, {"site": "O7", "mean": -2.55, "tensor": [[-2.02, -0.14, -0.44], [-0.54, -2.69, -0.23], [-0.65, 0.04, -2.95]]}, {"site": "O8", "mean": -2.88, "tensor": [[-3.59, 0.94, -0.93], [0.63, -2.51, -0.37], [-0.92, -0.37, -2.53]]}, {"site": "O9", "mean": -2.28, "tensor": [[-3.08, -0.15, -0.24], [-0.32, -1.77, 0.08], [-0.25, 0.05, -2.0]]}]}, "structure": {"cell": {"a": 15.544, "b": 5.476, "c": 11.421, "beta": 132.69}, "sites": [["Bi", "4c", 0.0088, 0, 0.35], ["Bi", "4c", 0.1649, 0.4969, 0.6778], ["Bi", "4c", 0.1795, 0.5591, 0.0169], ["Zr", "2a", 0, 0.9924, 0], ["P", "4c", 0.1341, 0.4889, 0.2798], ["O", "2b", 0, 0.2511, 0.5], ["O", "2b", 0, 0.7656, 0.5], ["O", "4c", 0.0508, 0.7039, 0.1678], ["O", "4c", 0.0708, 0.2521, 0.175], ["O", "4c", 0.1402, 0.474, 0.4174], ["O", "4c", 0.1463, 0.7383, 0.8187], ["O", "4c", 0.1473, 0.232, 0.8144], ["O", "4c", 0.153, 0.9319, 0.0577], ["O", "4c", 0.2501, 0.5139, 0.3198]], "relaxed_in": "r²SCAN", "starting_structure": "a guess, made by putting other elements into another crystal's structure, and relaxing or resizing it with learned potentials"}, "ground_state": {"method": "r²SCAN", "program": "dft", "energy_above_hull_meV_per_atom": 0, "magnetic_order": "none"}, "notes_on_the_results": {"notes": ["Those differ slightly, which adds to the error of any difference between the runs, and can by itself fail a check.", "The field's k-mesh was a little too coarse. So HSE06's response is corrected by two thirds of the change that r²SCAN shows from that mesh to a converged one, since HSE06's electronic permittivity changed by about that share in our tests. Uncorrected, the mean electronic permittivity is 4.42.", "The remaining notes are on the crystal's structure and ground state.", "Without spin–orbit coupling, a wide gap in r²SCAN of an oxide of Bi is typically within about 10% of the measured edge of absorption."]}, "run_times": {"this_property": ["HSE06 single point (25 atoms, 12 k-points): 43 s on 16 vCPUs (Intel Xeon).", "HSE06 DFPT permittivity and Born charges with their ground state (25 atoms, 12 k-points): 12 min on 16 vCPUs (Intel Xeon).", "r²SCAN DFPT permittivity and Born charges with their ground state (25 atoms, 12 k-points): 1.8 min on 16 vCPUs (Intel Xeon).", "r²SCAN DFPT permittivity and Born charges with their ground state (25 atoms, 24 k-points, further k-points of its own for the field's response): 46 s on 16 vCPUs (Intel Xeon).", "Together these used 4.1 vCPU-hours."]}}